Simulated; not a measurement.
{"formula": "Gd3Al5O12", "space_group": "Ia-3d", "property": "thermal expansion", "method": {"name": "the quasi-harmonic approximation to first order (Grüneisen's relation), by finite displacements in r²SCAN", "program": "The DFT code for the forces and stresses, with our own scripts for the phonons and their sums", "known_error": "In our test of r²SCAN on 31 insulators without moments, mostly simple and all bonded in three dimensions, the mean coefficient near 300 K was typically 9% from the measured one, and nine in ten were within 20%."}, "notes": ["The phonons are frozen waves at one special wavevector, in a supercell of 160 atoms, with the crystal pulled and pushed by up to 0.8%.", "The modes and the stiffness are kept as at 0 K, so above 300 K a real crystal's coefficient usually rises further than these do.", "The full quasi-harmonic approximation, which lets the crystal soften as it swells and here, as a simplification, takes each frequency as a straight line in the strain, tends to overshoot in insulators.", "In our test, a finer set of wavevectors typically moved the Grüneisen parameter of a group of modes by under 0.1, but by up to 0.4, and its mean frequency by up to 6%.", "The listed modes are at the volume of 0 K, and their Grüneisen parameters are for pressure from all sides. A single mode's is less sure than a group's, above all at a low frequency.", "Left out are defects, melting and other changes of phase, and any anharmonicity beyond the modes' shift with strain.", "The spins are held in their order of 0 K at every temperature, so the change of volume as that order is lost, as in Invar, is left out too, as is their heat capacity.", "A mean coefficient is over the directions, and at one temperature unless a range is named. The bulk moduli are Reuss's bound. Those at 0 and 300 K are the static lattice's at those temperatures' volumes, so they have only the softening that comes from swelling. The modes are grouped by frequency, and their Grüneisen parameters are weighted by heat capacity. Those, the thermal pressures and any compliances are at the volume of 0 K with zero-point motion, and the mean coefficient is the thermal pressure over three times the modulus there.", "The remaining notes are on the crystal's structure and ground state.", "The gap in r²SCAN is typically 20 to 30% too narrow, by our tests.", "r²SCAN can choose the wrong magnetic order, or give one to a crystal that really has none."], "caution": "The crystal's structure or ground state is in some doubt; see the notes after the results.", "structure": {"cell": {"a": 12.107}, "sites": [["Gd", "24c", 0.125, 0, 0.25], ["Al", "16a", 0, 0, 0], ["Al", "24d", 0.375, 0, 0.25], ["O", "96h", 0.0317, 0.049, 0.6483]], "relaxed_in": "r²SCAN", "starting_structure": "a calculated one from the Materials Project"}, "values": {"mean_linear_expansion_at_300_K_1e-6_per_K": 6.5, "mean_linear_expansion_by_temperature_1e-6_per_K": {"100 K": 2.3, "200 K": 4.9, "300 K": 6.5, "400 K": 7.3, "500 K": 7.8, "700 K": 8.3, "1000 K": 8.5, "1300 K": 8.7}, "mean_linear_expansion_from_300_to_1000_K_1e-6_per_K": 8.0, "fully_quasi_harmonic_expansion_at_300_K_1e-6_per_K": 6.6, "mean_gruneisen_parameter_at_300_K": 1.33, "mean_frequency_by_third_of_the_modes_cm-1": {"lowest": 197, "middle": 398, "highest": 658}, "gruneisen_parameter_by_third_of_the_modes": {"lowest": 1.6, "middle": 1.2, "highest": 1.1}, "part_of_mean_expansion_by_third_of_the_modes_1e-6_per_K": {"lowest": 3.3, "middle": 2.0, "highest": 1.2}, "thermal_pressure_at_300_K_MPa_per_K": 3.5, "zero_point_swelling_percent_of_volume": 0.75, "volume_at_300_K_Å3_per_atom": 11.21, "density_at_300_K_g_per_cm3": 5.92, "static_bulk_modulus_GPa": 185, "bulk_modulus_at_0_K_GPa": 180, "bulk_modulus_at_300_K_GPa": 178, "heat_capacity_at_constant_pressure_at_300_K_J_per_K_mol_atoms": 17.9, "specific_heat_at_300_K_J_per_g_K": 0.448, "calculated_wavevectors": [{"at": "H", "modes_as_cm-1_and_gruneisen_parameter": [[87, 1.9], [87, 1.9], [89, 2.1], [89, 2.1], [89, 2.1], [89, 2.1], [91, 1.2], [91, 1.2], [91, 1.2], [91, 1.2], [91, 1.2], [91, 1.2], [112, 2.2], [112, 2.2], [112, 2.2], [112, 2.2], [112, 2.2], [112, 2.2], [115, 2.1], [115, 2.1], [115, 2.1], [115, 2.1], [143, 1.4], [143, 1.4], [143, 1.4], [143, 1.4], [143, 1.4], [143, 1.4], [169, 1.1], [169, 1.1], [169, 1.1], [169, 1.1], [169, 1.1], [169, 1.1], [171, 1.85], [171, 1.85], [175, 1.69], [175, 1.69], [175, 1.69], [175, 1.69], [215, 1.3], [215, 1.3], [215, 1.3], [215, 1.3], [215, 1.3], [215, 1.3], [231, 1.75], [231, 1.75], [259, 1.23], [259, 1.23], [259, 1.23], [259, 1.23], [261, 1.36], [261, 1.36], [261, 1.36], [261, 1.36], [261, 1.36], [261, 1.36], [262, 1.76], [262, 1.76], [273, 1.64], [273, 1.64], [273, 1.64], [273, 1.64], [273, 1.63], [273, 1.63], [283, 1.12], [283, 1.12], [283, 1.12], [283, 1.12], [283, 1.12], [283, 1.12], [299, 1.65], [299, 1.65], [299, 1.65], [299, 1.65], [299, 1.65], [299, 1.65], [317, 1.56], [317, 1.56], [317, 1.56], [317, 1.56], [317, 1.56], [317, 1.56], [321, 0.78], [321, 0.78], [321, 1.51], [321, 1.51], [321, 1.51], [321, 1.51], [345, 1.37], [345, 1.37], [345, 1.37], [345, 1.37], [345, 1.37], [345, 1.37], [356, 1.27], [356, 1.27], [356, 1.27], [356, 1.27], [356, 1.27], [356, 1.27], [373, 0.46], [373, 0.46], [379, 0.84], [379, 0.84], [379, 0.84], [379, 0.84], [391, 1.02], [391, 1.02], [391, 1.02], [391, 1.02], [391, 1.02], [391, 1.02], [398, 0.98], [398, 0.98], [398, 0.98], [398, 0.98], [398, 0.99], [398, 0.99], [410, 1.11], [410, 1.11], [410, 1.11], [410, 1.11], [410, 1.11], [410, 1.11], [413, 0.96], [413, 0.96], [413, 0.96], [413, 0.96], [416, 1.05], [416, 1.05], [418, 1.45], [418, 1.45], [418, 1.45], [418, 1.45], [418, 1.45], [418, 1.45], [429, 1.32], [429, 1.32], [429, 1.32], [429, 1.32], [429, 1.32], [429, 1.32], [442, 1.63], [442, 1.63], [442, 1.63], [442, 1.63], [451, 1.63], [451, 1.63], [461, 1.0], [461, 1.0], [461, 1.0], [461, 1.0], [461, 1.0], [461, 1.0], [488, 1.04], [488, 1.04], [488, 1.04], [488, 1.04], [488, 1.04], [488, 1.04], [530, 0.85], [530, 0.85], [530, 0.84], [530, 0.84], [530, 0.85], [530, 0.85], [533, 0.71], [533, 0.71], [533, 0.71], [533, 0.71], [533, 0.71], [533, 0.71], [535, 0.82], [535, 0.82], [535, 0.82], [535, 0.82], [547, 1.01], [547, 1.01], [553, 1.08], [553, 1.08], [553, 1.08], [553, 1.08], [553, 1.08], [553, 1.08], [593, 0.88], [593, 0.88], [593, 0.88], [593, 0.88], [593, 0.88], [593, 0.88], [664, 1.58], [664, 1.58], [664, 1.58], [664, 1.58], [683, 1.42], [683, 1.42], [684, 1.42], [684, 1.42], [689, 1.35], [689, 1.35], [689, 1.35], [689, 1.35], [689, 1.35], [689, 1.35], [700, 1.45], [700, 1.45], [700, 1.45], [700, 1.45], [700, 1.45], [700, 1.45], [722, 1.21], [722, 1.21], [722, 1.21], [722, 1.21], [722, 1.21], [722, 1.21], [737, 1.14], [737, 1.14], [737, 1.14], [737, 1.14], [737, 1.14], [737, 1.14], [743, 1.3], [743, 1.3], [775, 1.21], [775, 1.21], [775, 1.21], [775, 1.21], [775, 1.21], [775, 1.21], [793, 1.17], [793, 1.17], [826, 1.11], [826, 1.11], [826, 1.11], [826, 1.11], [826, 1.11], [826, 1.11]]}]}, "measured": ["Measured: density 5.97 g/cm³ (garnet, theoretical density from lattice constant).", "Measured: density 5.95 g/cm³ (garnet)."], "ground_state": {"method": "r²SCAN", "program": "dft", "energy_above_hull_meV_per_atom": 0, "magnetic_order": "antiferromagnetic", "kind_of_order_is_decided_in_this_method": false}, "notes_on_the_results": {"notes": ["The wavevectors were chosen by the learned potential PET-OMat, which gives 7.5 × 10⁻⁶/K for the mean coefficient at 300 K, on a structure that the potential relaxed and DFT didn't. In our tests on smaller cells such a set typically missed a denser one's mean coefficient by 1%, and one time in ten by 4%.", "No mode at these wavevectors has a negative Grüneisen parameter.", "In DFT the crystal has no imaginary mode at the wavevectors that were calculated for these numbers, near the volume that zero-point motion gives it. It is stable throughout the zone in the learned potential PET-OMat, on a structure that the potential relaxed and DFT didn't.", "A separate calculation of its harmonic spectrum, by frozen waves, found no imaginary mode at its own wavevectors.", "The remaining notes are on the crystal's structure and ground state.", "The magnetic order is undecided, since the lowest states are too close to rank with confidence.", "The gap depends on the order: in r²SCAN and on the same k-points, another state, with a net moment of 7.0 μB per formula unit, has a gap that is 0.13 eV narrower."]}, "run_times": {"this_property": ["The learned potential PET-OMat, relaxation, and quasi-harmonic phonons in supercells (80-atom unit cell): 3.0 min on 16 vCPUs (AMD EPYC).", "r²SCAN single point, 40 runs (spin-polarised): from 4 s (80 atoms, 3×3×3 k-mesh) to 8 s (160 atoms, 8 k-points) on one H100 GPU, summing to 4.4 min.", "r²SCAN single point, 22 runs (80 atoms, 3×3×3 k-mesh, spin-polarised): 2.0 to 6.2 min each on 4 vCPUs, summing to 73 min.", "r²SCAN single point, 58 runs (spin-polarised): from 50 s (80 atoms, 3×3×3 k-mesh) to 8.9 min (160 atoms, 8 k-points) on 16 vCPUs, summing to 2.3 h.", "Together these used 42 vCPU-hours and 4.4 min of an H100."]}}